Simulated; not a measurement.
{"formula": "LaCo4Sn6", "space_group": "I-42m", "property": "Bader charges", "method": {"name": "r²SCAN, with Bader's analysis of the density", "program": "our DFT code", "known_error": "In our tests on over 100 crystals, our DFT code's and VASP's mean charges of an element differed by 0.01 e in the median, and by about 0.3 e at most, in perchlorates, where our DFT code's match a calculation with all the electrons."}, "notes": ["A Bader charge is not an oxidation state: in a salt it's usually smaller, and in an alloy it also counts how the atoms share the space.", "Our own script averages the atoms' charges, and gives any maximum of the density on a bond between two like atoms of a non-metal or metalloid to those atoms.", "Electrons between the atoms, as in an electride, count as an atom's unless the density has a maximum there.", "The values leave out spin–orbit coupling.", "The remaining notes are on the crystal's structure and ground state.", "r²SCAN puts the magnetic metals Cr, Fe and Co too low in energy beside many of their compounds, so one that has been made can seem unstable, most of all where that element is among its competing phases. r²SCAN puts grey tin, the reference for Sn, about 0.1 eV per atom too far below white tin, the metal (against the real difference in Mehl et al., arXiv:2010.07168). So a metal's formation energy can be about 0.1 eV too high for each Sn atom, as our fit to measured intermetallics also finds, with a wide scatter. That changes its energy above the hull only where elemental Sn is a competing phase.", "r²SCAN can give a metal moments that are too large, or that the real one lacks, and can choose the wrong order."], "values": {"mean_charges_e": {"La": 1.4, "Co": -0.42, "Sn": 0.04}, "mean_basin_volumes_Å3": {"La": 21.6, "Co": 14.1, "Sn": 22.4}}, "structure": {"cell": {"a": 6.735, "c": 9.373}, "sites": [["La", "2a", 0, 0, 0], ["Co", "8i", 0.1665, 0.1665, 0.4205], ["Sn", "4c", 0, 0.5, 0], ["Sn", "8i", 0.1817, 0.1817, 0.7019]], "relaxed_in": "r²SCAN", "starting_structure": "a calculated one from the Alexandria database"}, "ground_state": {"method": "r²SCAN", "program": "our DFT code", "energy_above_hull_meV_per_atom": 63, "magnetic_order": "ferromagnetic"}, "run_times": {"this_property": ["Our DFT code, r²SCAN single point with Bader charges (11 atoms, 8×8×8 k-mesh, spin-polarised): 61 s on 16 vCPUs (AMD EPYC)."]}}